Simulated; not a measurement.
{"formula": "PdRhTe", "space_group": "P2_1/m", "property": "Bader charges", "method": {"name": "r²SCAN, with Bader's analysis of the density", "program": "our DFT code", "known_error": "In our tests on over 100 crystals, our DFT code's and VASP's mean charges of an element differed by 0.01 e in the median, and by about 0.3 e at most, in perchlorates, where our DFT code's match a calculation with all the electrons."}, "notes": ["A Bader charge is not an oxidation state: in a salt it's usually smaller, and in an alloy it also counts how the atoms share the space.", "Our own script averages the atoms' charges, and gives any maximum of the density on a bond between two like atoms of a non-metal or metalloid to those atoms.", "Electrons between the atoms, as in an electride, count as an atom's unless the density has a maximum there.", "The values leave out spin–orbit coupling."], "structure": {"cell": {"a": 4.277, "b": 4.062, "c": 6.231, "beta": 99.37}, "sites": [["Pd", "2e", 0.1539, 0.25, 0.1636], ["Rh", "2e", 0.7386, 0.25, 0.4985], ["Te", "2e", 0.2901, 0.25, 0.7626]], "relaxed_in": "r²SCAN", "starting_structure": "a calculated one from the Alexandria database"}, "values": {"mean_charges_e": {"Pd": -0.12, "Rh": -0.19, "Te": 0.31}, "mean_basin_volumes_Å3": {"Pd": 17.6, "Rh": 15.5, "Te": 20.3}}, "ground_state": {"method": "r²SCAN", "program": "our DFT code", "energy_above_hull_meV_per_atom": 43, "magnetic_order": "none"}, "run_times": {"this_property": ["Our DFT code, r²SCAN single point with Bader charges (6 atoms, 792 k-points): 36 s on 4 vCPUs (Intel Xeon)."]}}